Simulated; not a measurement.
{"formula": "Cu3CoF8", "space_group": "P1", "property": "band gap", "method": {"name": "HSE06, without phonons or spin–orbit coupling", "program": "dft", "known_error": "In our tests on 44 magnetic insulators of 3d metals, HSE06 missed the measured gap, mostly an edge of absorption, by 0.7 eV on average, and was usually too wide."}, "notes": ["Whether the gap is direct is judged in the zone of the magnetic cell, which is twice as large as the crystal's primitive cell and folds its bands.", "Excitations within a partly filled d shell can absorb light far below this gap.", "The remaining notes are on the crystal's structure and ground state.", "r²SCAN+U can choose the wrong magnetic order, or give one to a crystal that really has none.", "With a U, an order of the d orbitals can distort a crystal far more than it really does."], "caution": "The crystal's structure or ground state is in some doubt; see the notes after the results.", "structure": {"cell": {"a": 3.916, "b": 6.518, "c": 6.606, "alpha": 71.36, "beta": 89.51, "gamma": 78.87}, "sites": [["Cu", "1a", 0, 0, 0], ["Cu", "1a", 0.061, 0.8112, 0.5921], ["Cu", "1a", 0.3769, 0.4096, 0.0059], ["Co", "1a", 0.4433, 0.2155, 0.5973], ["F", "1a", 0.0574, 0.8351, 0.31], ["F", "1a", 0.0843, 0.746, 0.9046], ["F", "1a", 0.3471, 0.4775, 0.7064], ["F", "1a", 0.3845, 0.3713, 0.2899], ["F", "1a", 0.4858, 0.0516, 0.9376], ["F", "1a", 0.5456, 0.8961, 0.5792], ["F", "1a", 0.9001, 0.2917, 0.0245], ["F", "1a", 0.9556, 0.1669, 0.6333]], "relaxed_in": "r²SCAN+U (U = 2.3 eV on Co)", "starting_structure": "a calculated one from the Alexandria database"}, "values": {"band_gap_eV": 2.89, "gap_type": "direct", "least_direct_gap_eV": 2.89, "sizes_of_the_largest_moments_within_atomic_spheres_μB": {"Co": 2.61, "Cu": 0.84}}, "ground_state": {"method": "r²SCAN+U", "program": "dft", "energy_above_hull_meV_per_atom": 90, "band_gap_eV": 0.9, "magnetic_order": "antiferromagnetic"}, "notes_on_the_results": {"notes": ["The remaining notes are on the crystal's structure and ground state.", "The crystal's relaxation began in space group Cm with 12 atoms in the primitive cell, and didn't keep that symmetry."]}, "run_times": {"this_property": ["HSE06 single point with band energies (24 atoms, 3×3×3 k-mesh, bands at 8 k-points, spin-polarised): 3.1 min on 16 vCPUs (AMD EPYC)."]}}